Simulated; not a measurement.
{"formula": "La2SnBi", "space_group": "Cmcm", "property": "electric field gradients and quadrupole couplings", "method": {"name": "r²SCAN+rVV10", "program": "dft", "known_error": "In our tests on 74 crystals, 83 quadrupole couplings of various elements lay typically 10% from the measured ones, and within 25% four times in five, though small ones can be far off."}, "notes": ["The gradients are for atoms at rest. Vzz is the tensor's principal value of largest size. A coupling is the size of eQVzz/h, for the isotope's tabulated quadrupole moment Q (Stone, IAEA, INDC(NDS)-0833, 2021, and for Bi arXiv:2503.19488). A site's number counts its element's sites in the structure's order. The gradients are calculated with harder PAW data than usual, which can change the gradients at elements other than Bi by about a tenth.", "Spin–orbit coupling is left out, which can move the gradients at and beside Sn and Bi. In our tests it moved some heavy elements' by next to nothing, and Bi's in Bi₂Se₃ by over half."], "caution": "Some of these results are doubtful; see the notes after them.", "values": {"sites": {"La1": {"Vzz_1e21_V_per_m2": -0.67, "asymmetry": 0.02, "isotope": "139La", "quadrupole_coupling_size_MHz": 3.36, "highest_NQR_line_MHz": 0.72}, "La2": {"Vzz_1e21_V_per_m2": 3.88, "asymmetry": 0.13, "isotope": "139La", "quadrupole_coupling_size_MHz": 19.3, "highest_NQR_line_MHz": 4.13}, "Sn": {"Vzz_1e21_V_per_m2": -19.6, "asymmetry": 0.08}, "Bi": {"Vzz_1e21_V_per_m2": -5.83, "asymmetry": 0.2, "Vzz_axis": "along b (towards a neighbouring La)", "isotope": "209Bi", "quadrupole_coupling_size_MHz": 59.5, "highest_NQR_line_MHz": 9.88}}}, "structure": {"cell": {"a": 4.77, "b": 25.308, "c": 4.542}, "sites": [["La", "4c", 0, 0.0623, 0.25], ["La", "4c", 0, 0.3175, 0.25], ["Sn", "4c", 0, 0.4571, 0.25], ["Bi", "4c", 0, 0.1884, 0.25]], "relaxed_in": "r²SCAN+rVV10", "starting_structure": "a calculated one from the Alexandria database"}, "ground_state": {"method": "r²SCAN+rVV10", "program": "dft", "energy_above_hull_meV_per_atom": 26, "magnetic_order": "none"}, "notes_on_the_results": {"notes": ["By Löwdin's projections, Bi's p orbital along the axis of Vzz holds 1.27 electrons, and the two across it 1.28 each on average. These counts move charge from anions to cations, so they compare only between sites with like neighbours, and to about 0.03 electron. In our tests an imbalance of under 0.2 electron followed the gradient poorly.", "At La1, La2 and Sn, a coarser mesh of k-points may change the gradient by up to a quarter, or by 0.04 × 10²¹ V/m² where it is small."]}, "run_times": {"this_property": ["r²SCAN+rVV10 single point with electric field gradients, 2 runs (8 atoms, 800 eV cutoff): 54 s (704 k-points) and 90 s (1,440 k-points) on 16 vCPUs (AMD EPYC).", "r²SCAN+rVV10 single point (8 atoms, 324 k-points): 18 s on 16 vCPUs (AMD EPYC).", "Together these used 43 vCPU-minutes."]}}